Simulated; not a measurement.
{"formula": "Co6OF11", "space_group": "Amm2", "property": "band gap and magnetic moments under pressure", "method": {"name": "r²SCAN+U (U = 2.3 eV on Co), from cells of slightly less and more volume with the shape and atoms relaxed, at 0 K", "program": "dft", "known_error": "In our tests of r²SCAN on nine mostly stiff crystals without moments, the gap's dE/d ln V was on average 1.0 eV from the measured one and its dE/dP 7 meV per GPa, though a soft crystal's error per GPa can be many times that, and those tests say nothing of a magnet's slopes."}, "notes": ["The remaining notes are on the crystal's structure and ground state.", "In our tests on five chlorides and bromides, the gap in r²SCAN with a U was up to 1.5 eV too narrow. We have tested no fluoride, whose gap may be several eV too narrow.", "r²SCAN+U can choose the wrong magnetic order, or give one to a crystal that really has none."], "values": {"gap_slope_with_pressure_meV_per_GPa": -24.8, "gap_slope_with_log_volume_eV": 2.96, "least_direct_gap_slope_with_log_volume_eV": null, "log_moment_slope_with_log_volume": 0.12, "hydrostatic_bulk_modulus_GPa": 119}, "structure": {"cell": {"a": 9.497, "b": 6.663, "c": 6.523}, "sites": [["Co", "2a", 0, 0, 0], ["Co", "2b", 0.5, 0, 0.4626], ["Co", "4c", 0.1595, 0, 0.4617], ["Co", "4c", 0.3322, 0, 0.9621], ["O", "2a", 0, 0, 0.2672], ["F", "2a", 0, 0, 0.6871], ["F", "4c", 0.3296, 0, 0.6565], ["F", "4c", 0.3316, 0, 0.2675], ["F", "4e", 0.5, 0.196, 0.9612], ["F", "8f", 0.1632, 0.1947, 0.967]], "relaxed_in": "r²SCAN+U (U = 2.3 eV on Co)", "starting_structure": "a calculated one from the Materials Project"}, "ground_state": {"method": "r²SCAN+U", "program": "dft", "energy_above_hull_meV_per_atom": 23, "band_gap_eV": 1.56, "magnetic_order": "ferrimagnetic", "kind_of_order_is_decided_in_this_method": false}, "notes_on_the_results": {"notes": ["With 2% less and more volume (steps of 0.02 in ln V), and the shape and atoms relaxed, in the same magnetic order, the pressure changes by +2.50 and −2.27 GPa, which is a bulk modulus of 119 GPa. Each 1% of volume changes a by 0.19%, b by 0.43% and c by 0.38%.", "The r²SCAN+U gap changes by −58 meV when squeezed and by +60 meV when stretched, so dE/d ln V is 2.96 eV and dE/dP is −24.8 meV per GPa.", "The least direct gap is given no slope, since the cell folds the bands of a smaller one.", "The integral of the spin density's size, which is 1.01 μB per atom, changes by −0.25% when squeezed and by +0.24% when stretched, so d ln m/d ln V is 0.12. The net moment doesn't change."]}, "run_times": {"this_property": ["r²SCAN+U relaxation in a fixed cell, 6 runs (18 atoms, 192 k-points, spin-polarised): from 28 s (2 steps) to 68 s (5 steps) on 16 vCPUs (AMD EPYC), summing to 4.6 min.", "r²SCAN+U single point with band energies, 3 runs (18 atoms, 192 k-points, spin-polarised): from 24 s (bands at 46 k-points) to 27 s (bands at 51 k-points) on 16 vCPUs (AMD EPYC), summing to 78 s.", "Together these used 94 vCPU-minutes."]}}